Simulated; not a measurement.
{"formula": "LiNb2O5", "space_group": "Cmcm", "property": "orbital make-up of the electronic states", "method": {"name": "r²SCAN, with Löwdin's projections of the states", "program": "our DFT code", "known_error": "In our tests on 61 crystals, our DFT code and VASP agreed within 0.05 eV on a centre and 1 point on a share nine times in ten, but another choice of orbitals often changes a share by 10 to 60% of itself, and typically moves a centre by 0.1 eV, or by 0.3 for an early metal's d and 0.7 for a metal's p."}, "notes": ["Our DFT code projects the states on free atoms' orbitals, made orthogonal by Löwdin's method, and our own script averages over energy, so counts and shares are approximate.", "A shell's centre is the mean energy of the middle 80% of its filled states, over all its element's atoms, and its marks are the means around their 10% and 90% points. Its count includes its share of the bonds, so a formally empty shell has one too.", "What a shell has below the lowest energy that is counted, as in the 2s bands of N, O and F, is left out, so its count can be short.", "Energies are from the Fermi level, and states are counted down to −12 eV. A shell may have gaps between its marks, so its centre is a mean and needn't be a level. Weight in a distant band can pull a mark far out, and the centre too.", "Densities of states are of both spins, and are converged to about 5%, except beside narrow peaks and in dips. Those at the Fermi level are averaged over about 0.1 eV, so beside a steep edge they take in its tail.", "The rest of the states lies in shells that aren't named, such as most elements' outer s, or in no orbital, as between the atoms. Most metals' empty p shells aren't projected on, so their neighbours' counts and shares take in part of that weight."], "values": {"filled_shells": {"Nb 4d": {"electrons_per_atom": 2.7, "centre_eV": -6.64, "lower_mark_eV": -8.6, "upper_mark_eV": -0.7}, "O 2p": {"electrons_per_atom": 4.9, "centre_eV": -6.26, "lower_mark_eV": -8.3, "upper_mark_eV": -4.7}}, "states_at_the_fermi_level_per_eV_per_atom": 0.14, "mean_states_per_eV_per_atom_in_ranges_from_the_fermi_level": {"−1.5 to 0 eV": 0.083, "−0.3 to 0 eV": 0.14, "0 to 0.3 eV": 0.16, "0 to 1.5 eV": 0.69}, "shares_at_the_fermi_level_percent": {"Nb 4d": 85, "O 2p": 12, "the rest": 3}, "states_at_the_fermi_level_per_eV_per_atom_of_its_element": {"Nb 4d": 0.48, "O 2p": 0.027}}, "structure": {"cell": {"a": 3.88, "b": 9.902, "c": 10.427}, "sites": [["Li", "4c", 0, 0.1774, 0.25], ["Nb", "8f", 0, 0.1374, 0.5741], ["O", "4c", 0, 0.7908, 0.25], ["O", "8f", 0, 0.0435, 0.1136], ["O", "8f", 0, 0.3149, 0.0533]], "relaxed_in": "r²SCAN", "starting_structure": "a calculated one from the Alexandria database"}, "ground_state": {"method": "r²SCAN", "program": "our DFT code", "energy_above_hull_meV_per_atom": 50, "magnetic_order": "none"}, "notes_on_the_results": {"notes": ["Within 1.5 eV of the Fermi level the density of states, per eV and atom and averaged over about 0.1 eV, is highest (1.17) at +0.75 eV. Unaveraged, it is under 0.002, as in a gap or a very light band, from about −4.37 to −0.77 eV."]}, "run_times": {"this_property": ["Our DFT code, r²SCAN single point with density of states (16 atoms, 400 k-points, 2,268-point k-mesh for the density of states): 23 s on 16 vCPUs (AMD EPYC)."]}}